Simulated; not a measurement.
{"material": "amorphous Al₀.₉Si₀.₁O₁.₅₅ on GaAs", "family": "amorphous insulators on silicon, germanium and other cubic channels", "design": {"channel": "GaAs", "host": "Al", "guest": "Si", "share": 0.1, "nitrogen": 0}, "what": "band alignment of amorphous Al₀.₉Si₀.₁O₁.₅₅ and GaAs(001), as the mean of 10 stacks", "method": "A stack is periodic, with two abrupt interfaces on GaAs(001), and has no native oxide, interlayer or hydrogen. No fixed charge is added. Both of the channel's faces end in Ga. The insulator has just enough extra anions to take the electrons of the faces' cut bonds. The insulator was melted and quenched between the faces by the learned potential PET-MAD, with every mass set to 25 u, under restraints that keep the channel whole, its back bonds free of anions, the anions apart and the film unpolarised. Then r²SCAN relaxed it for up to about eight steps at one k-point, with the channel's inner planes held, and lined up the two sides by the potentials at their atoms. The insulator's edges are medians over 6 cells of the glass alone, which PET-MAD quenched and r²SCAN relaxed. They are from PBE0 with 1/ε∞ of exact exchange, in one snapshot of PET-MAD's zero-point and 300 K vibrations. The channel's edges are HSE06's at r²SCAN's lattice, with the valence edge raised as spin–orbit coupling raises r²SCAN's. The code is our DFT code, but for the channel's lattice and spin–orbit shift and the glass's ε∞, which are VASP's. VASP is version 6.6.1, in our patched build r9 for the channel, and our patched build r10 for the permittivity. Stacks and cells of the glass are tested by their structures, with limits of our own, and those that fail are left out of the means. A stack fails if no chain of bonds leads through its insulator, if it holds a molecule of N₂, or if it partly crystallised. A cell of the glass fails for either of the last two reasons, and also counts as partly crystallised if neighbouring cations' bond-order vectors q₆ overlap by over 0.5 on average. One with a bond between two anions is also run in r²SCAN on 2×2×2 k-points, and fails unless it has a gap of at least 0.5 eV there. Any that fail several tests are counted under only one. The method's own check against measurements was made without these tests. PET-MAD gives forces in two ways, as the gradient of its energy and by a quicker direct prediction, which needn't agree with it. The glass alone was quenched with the gradient. The stacks, and the glasses in the method's own check against measurements, were quenched with the direct forces. On average, the middles of the stacks' films are 95% as dense as the glass. The optical permittivity is from r²SCAN in VASP.", "check_against_measurements": {"summary": "This method failed its check, against internal photoemission from one group on 12 channels and photoemission from seven groups on silicon. Between channels, a change in the insulator's conduction edge over the channel's valence edge was 0.68 eV off (root mean square), where 0.5 was allowed and predicting no change gives 0.70. A change of insulator was 0.69 eV off for electrons, against 0.64, and 0.87 for holes, against 0.92. Without silica, both were about twice as far off as predicting no change. Against internal photoemission, the conduction edges of insulators other than silica lay 0.5 eV too low on silicon, on average, and 0.5 eV too high on germanium. Barriers for holes were 0.7 eV too high on average, and Al₂O₃'s and HfO₂'s on silicon 0.9 to 2.3 eV too high. Nine of the alloy channels weren't compared, SiGe among them. The channel's gap, which the barrier for electrons subtracts, is unchecked, as are the density, the permittivity and the bonds.", "properties": {}}, "caveats": ["The potential feels no long-range field, and it sets where the ions near the interface end up, and so the interface's dipole. Melting eight pairs again in r²SCAN moved their mean barriers by up to 0.7 eV, and the standard errors leave that out.", "A stack has a gap if r²SCAN gives it over 0.3 eV at its one k-point. The others are averaged in, and the mean is unsound if they are the majority.", "By our own rule, a cell is partly crystallised if its cations' strongest Bragg peak is over half a perfect crystal's. Glassy ones have 0.15 to 0.4 of it, and some lie between.", "The hybrid's gaps of these glasses can miss those of real films by about 2 eV either way. Silica's is 9.9 eV against a measured 8.9 (Afanas'ev and Stesmans, 2000)."], "against_photoemission": "This very pair wasn't compared. In the check's Al₂O₃ on GaAs, the insulator's conduction edge over the channel's valence edge is 0.12 eV below one group's measured value, and the barrier for holes is 1.19 eV above what follows from that group's gap of the insulator. This design may miss by another amount.", "percent_of_stacks_with_a_gap": 100.0, "channel_gap_ev": 1.231, "values": {"electron_barrier_ev": 2.333, "hole_barrier_ev": 3.871, "insulator_gap_ev": 7.435, "density_g_cm3": 2.859, "optical_permittivity": 2.587}, "standard_errors_of_sampling": {"electron_barrier_ev": 0.173, "hole_barrier_ev": 0.203, "insulator_gap_ev": 0.129, "density_g_cm3": 0.05, "optical_permittivity": 0.032}, "standard_deviation_between_stacks_ev": 0.543, "with_the_glass_edges_from": {"r2scan": {"electron_barrier_ev": 1.456, "hole_barrier_ev": 1.838}, "hse06": {"electron_barrier_ev": 1.684, "hole_barrier_ev": 2.693}, "dielectric_dependent_pbe0_at_rest": {"electron_barrier_ev": 2.465, "hole_barrier_ev": 4.018}}, "tests_of_the_structures": {"stacks": {"calculated": 10, "passed": 10}, "cells_of_the_glass": {"calculated": 6, "passed": 6}}, "definitions": "The barrier for holes is the channel's valence edge less the insulator's, and that for electrons is the insulator's conduction edge less the channel's. By our own rule, the glass's valence edge passes over one filled level for every 20 anions, which in oxides usually puts it 0.2 to 0.7 eV under the highest, and with nitrogen can put it further. Its conduction edge passes over up to as many empty levels that are spread over fewer than ten atoms.", "run_times": ["r²SCAN and HSE06 on the channel's crystal in our DFT code (8 atoms): 46 s on 16 vCPUs (Intel Xeon).", "melt and quench of the insulator on the channel with PET-MAD, 10 runs (253 atoms): 707 to 1,583 s each on 16 vCPUs (Intel Xeon).", "r²SCAN relaxation of the stack in our DFT code, 10 runs (253 atoms): 194 to 697 s each on 16 vCPUs (Intel Xeon).", "melt, quench and vibrations of the glass with PET-MAD, on its energy's gradient, 6 runs (125 atoms): 4,463 to 4,611 s each on 4 vCPUs (AMD EPYC).", "r²SCAN relaxation of the glass in our DFT code, 6 runs (125 atoms): 143 to 1,448 s each on 16 vCPUs (AMD EPYC, Intel Xeon).", "levels of the glass in our DFT code, once with HSE06 and twice with dielectric-dependent PBE0, 6 runs (125 atoms): 157 to 767 s each on 16 vCPUs (AMD EPYC, Intel Xeon)."]}